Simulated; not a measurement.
{"reaction": "[WO₂(OH)₂(H₂O)₂] + C₂H₆O₂ ⇌ [WO₂(C₂H₅O₂)(OH)(H₂O)] + 2 H₂O", "what": "Exchange of hydroxide, oxide or water for C₂H₆O₂, to give W(VI) with 1 × ethylene glycol, at a net charge of 0", "ligand": {"name": "ethylene glycol", "as_a_neutral_molecule": "C₂H₆O₂", "SMILES_without_its_movable_protons,_and_with_its_donors_numbered": "[O-:1]CC[O-:2]"}, "about": "An equilibrium in water at 25 °C and infinite dilution, of the sort that decides what wet etches, cleans and polishes dissolve and keep in solution. A complex here has one central atom, and is given in its lowest form found, with whatever number of bound waters that has. Ions and ligands are crossed to fill series, so many of these species would really precipitate, polymerise or react further, or form too slowly to be seen, and none of that is considered.", "series": ["Exchange of hydroxide, oxide or water for C₂H₆O₂, to give M(VI) with 1 × ethylene glycol, at a net charge of 0", "Exchange of hydroxide, oxide or water for L, with a charge of 0, to give W(VI) with 1 × L, at a net charge of 0", "Exchange of hydroxide, oxide or water for C₂H₆O₂, to give W(VI) with n × ethylene glycol, at a net charge of 0", "Exchange of hydroxide, oxide or water for C₂H₆O₂, to give W(VI) with 1 × ethylene glycol, at a net charge of q"], "method": {"solvent": "There are two models of the water, both inside a continuum. The fuller one gives each solute 12 explicit outer waters, beyond any that are bound to its centre. The other has no outer waters. The continuum has no hydrogen bonds, and hydrates small or highly charged ions too weakly, so without outer waters a reaction that neutralises charge is often too favourable by many powers of ten.", "structures": "The learned potential OrbMol-v2, with a cheap continuum and corrections from DFT, searched the number of bound waters, the donors, the protons' places, the shape and the conformation. The lowest forms were then relaxed in B3LYP-D4 by PySCF, in C-PCM water with SMD's radii, with def2-SVP on H to F, def2-TZVP on heavier atoms (less the main groups' f functions), and diffuse functions on N, chalcogens and halogens. They were ranked by their free energy in ωB97M-V, the main method, less 8 kJ/mol for each bound water, which is our estimate of its gain from outer waters. The lowest was given outer waters, as were any close second and any likely form with one or two more bound waters, which may last only among outer ones. The lowest of those was then taken, by that method and the potential's vibrations, or by DFT's own where those were in doubt. It's used in every method. The model with no outer waters uses the form from which that cluster was begun, which needn't be its own lowest. Except under its clusters, a species is described below as it is with no outer waters.", "outer_waters": "The learned potential searched about 250 arrangements of the outer waters on that form, and B3LYP-D4 relaxed the whole of the likeliest cluster in which the solute keeps its protons and ligands. Its vibrations are from one-sided differences of DFT's forces, less the potential's estimate of their anharmonic error. A solute X has the chemical potential of X(H₂O)₁₂, less that of (H₂O)₁₂ at a twelfth of the liquid's concentration. One minimum so stands for the liquid's many arrangements. Bound waters may come off as it relaxes, which leaves more than 12 outer ones, and those further ones are subtracted at water's own chemical potential. The solute's conformation isn't searched again among the waters, so it may keep an inner hydrogen bond that they would really open. A free ligand, or an ion with only water's ligands, usually has the mean of two or three independent searches. Any CCSD(T) value with outer waters is ωB97M-V's, plus what CCSD(T) changes in the reaction without them, in which each proton is for this counted as H₃O⁺ less H₂O. There is none if a species has another form among the waters.", "free_energies": "All methods share the terms for nuclear motion: a rigid rotor with B3LYP-D4's unscaled harmonic vibrations, from differences of its forces, with Grimme's free-rotor entropy for modes under about 100 cm⁻¹. Small imaginary wavenumbers, which waters' nearly free turns often give, count as real. The terms include the spin's multiplicity and the symmetry number, which for a complex and its clusters is that of its donors on the nearest ideal polyhedron, halved if it's chiral and its ligand isn't. A linear complex has the whole molecule's, if that is larger. Other forms, conformers and orbital degeneracy aren't counted. Solutes are at 1 mol/L, and water is the pure liquid.", "stand_ins": "So it searched again, with a closed-shell element standing in for the centre, for the outer waters of [WO₂(OH)₂(H₂O)₂], and for the outer waters of [WO₂(C₂H₅O₂)(OH)(H₂O)]. DFT relaxed both results with the real element, and the second was taken if it was clearly lower or a new form.", "energies": "Final energies are single points by PySCF, in the def2-TZVPD basis with density fitting, in SMD's continuum of water at 25 °C, with SMD18's radii for Br and I and at least 2 Å for each metal. Elements past Kr have def2's scalar-relativistic core potentials, and there is no other relativity, no spin–orbit coupling and no counterpoise correction. The second continuum is C-PCM, with 1.2 times the van der Waals radii (1.32 Å for H, and at least 2.4 Å for metals) and no surface tensions. The values in a vacuum are on the same structures. There most ions with two or more negative charges don't bind their last electrons, which only the basis holds in. CCSD(T) is a composite estimate of its basis limit in a vacuum, with ωB97M-V's solvation energy added: Hartree–Fock in quadruple zeta, MP2's correlation extrapolated from triple and quadruple zeta (both by PySCF), and Psi4's DLPNO-CCSD(T) less its local MP2 in triple zeta, with its normal cut-offs, but for a tight one on pairs and looser ones on triples. The bases are jun-cc-pV(n+d)Z for H, B to F and Al to Cl, cc-pwCVnZ for the d block, and aug-cc-pwCVnZ less its highest diffuse shell for the heavier p block, with core potentials from Cu on. The d block's outer cores and the heavier p block's d shells are correlated, and other cores are frozen. On 14 small reactions of ours, the local approximation was 0.014 eV (0.6% of their mean size) from canonical CCSD(T) on average, and at most 0.04 eV (3%), and bound every complex a little too weakly. The local approximation can err more for a metal's oxo ions than for other species. On seven such reactions it was within 0.04 eV of canonical CCSD(T) for four, and off by 1.0, 2.2 and 2.3 powers of ten for the rest, the last being for HMnO₄'s pKa with no outer waters, which it puts at −2.0 against the canonical −4.3 (about 50% off).", "water": "With outer waters, a water molecule's chemical potential is the step from (H₂O)₁₂ to (H₂O)₁₃, by the means of about 16 searches of each. Without them, it's that of one molecule in the continuum, at 55.34 mol/L.", "properties": "Charges, spins and Wiberg's bond orders are of ωB97M-V's orbitals in SMD, in intrinsic atomic orbitals that are built on the free atoms' Hartree–Fock orbitals. The frontier levels are that calculation's too, where the lowest empty one is often a diffuse state, and the dipole is about the centre of mass.", "tests": "Of 464 species that were searched again with twice the starts, 13 came out over 14 kJ/mol lower with outer waters, which is 2.5 powers of ten in a constant, and 13 as much higher. The largest fall was 25 kJ/mol. Of 925 searches of outer waters on ions that had several, 1 ended over 25 kJ/mol above their middle one, or the lower of two. Such a stray is left out, but wouldn't be noticed in a complex with a ligand, which nearly always has only one. In 189 reactions with no outer waters, ωB97M-V/def2-QZVPPD was 2.9 kJ/mol from the main method on average (4.2% of their free energies' mean size). In 189 reactions with no outer waters, ωB97M-V by Psi4 was 0.9 kJ/mol from the main method on average (1.3% of their free energies' mean size).", "runs": "The runs below include those on rival forms, whose warnings needn't apply to the forms that are used."}, "results": [{"model": "with 12 outer waters", "equation": "[WO₂(OH)₂(H₂O)₂] + C₂H₆O₂ ⇌ [WO₂(C₂H₅O₂)(OH)(H₂O)] + 2 H₂O", "known_error": "We found too few measured constants of this sort to check it. As a rough guide, this is the check of our binding constants. Against 553 binding constants that were measured, or follow from measured constants, ωB97M-V's values with 12 outer waters were 2.5 powers of ten off on average (50% of their mean size), with a mean error of +1.8.", "scatter": "Independent searches of one solute's outer waters scatter by about 6 kJ/mol, which here is a standard deviation of about 1.3 in the value.", "log₁₀ K of exchange": {"ωB97M-V": 5.3, "PBE0-D3(BJ)": 6.0, "r²SCAN-D4": 5.5, "CCSD(T)": 6.0}, "agreement": "The 4 methods agree in sign, and span 0.7, or 13% of ωB97M-V's value. They share the structures and the model of the water, whose errors aren't in that spread."}, {"model": "with no outer waters", "equation": "[WO₂(OH)₂(H₂O)₂] + C₂H₆O₂ ⇌ [WO₂(C₂H₅O₂)(OH)(H₂O)] + 2 H₂O", "known_error": "We found too few measured constants of this sort to check it. As a rough guide, this is the check of our binding constants. Against 553 binding constants that were measured, or follow from measured constants, ωB97M-V's values with no outer waters were 9.3 powers of ten off on average (185% of their mean size), with a mean error of +9.3.", "log₁₀ K of exchange": {"ωB97M-V": 3.2, "PBE0-D3(BJ)": 3.3, "r²SCAN-D4": 3.0, "LC-ωPBE-D3(BJ)": 3.8, "CCSD(T)": 3.9}, "agreement": "The 5 methods agree in sign, and span 0.9, or 28% of ωB97M-V's value. They share the structures and the model of the water, whose errors aren't in that spread.", "in_another_continuum": {"ωB97M-V in C-PCM": 3.7}}], "free_energy's_parts_kJ_per_mol": {"ωB97M-V energy in a vacuum": -17.1, "ωB97M-V SMD solvation": 7.6, "B3LYP-D4 nuclear motion, with spin and symmetry": -8.6, "total with no outer waters": -18.1, "ωB97M-V change to the model with outer waters": -11.9, "total with 12 outer waters": -30.0}, "species": [{"species": "[WO₂(OH)₂(H₂O)₂]", "spin": "singlet", "coordination_number": 6, "shape": "distorted octahedral", "opposite_each_other": ["H₂O and O", "H₂O and O"], "bonds_to_the_centre": [{"donor": "O", "B3LYP-D4_lengths_Å": [1.736, 1.736], "ωB97M-V_bond_orders": [1.66, 1.66]}, {"donor": "OH", "B3LYP-D4_lengths_Å": [1.942, 1.942], "ωB97M-V_bond_orders": [0.75, 0.75]}, {"donor": "H₂O", "B3LYP-D4_lengths_Å": [2.368, 2.371], "ωB97M-V_bond_orders": [0.2, 0.2]}], "ωB97M-V_charges_e": {"W": 2.06, "O, on average": -0.73, "OH, on average": -0.44, "H₂O, on average": 0.14}, "most_positive_proton": {"on": "O", "ωB97M-V_charge_e": 0.435, "B3LYP-D4_bond_length_Å": 0.972}, "ωB97M-V_levels_eV": {"highest filled": -10.735, "lowest empty": 0.649}, "ωB97M-V_dipole_D": 15.81, "ωB97M-V_SMD_solvation_energy_kJ_per_mol": -199.1, "CCSD_T1_diagnostic": 0.0209, "B3LYP-D4_zero_point_energy_kJ_per_mol": 213.3, "symmetry_number": 2, "searched": {"relaxations by the learned potential": 264, "constitutions ranked by DFT": 16, "forms that DFT began to relax": 6}, "other_forms": [{"form": "[WO₂(OH)₂(H₂O)]", "spin": "singlet", "shape": "trigonal bipyramidal", "donors": {"O": 2, "OH": 2, "H₂O": 1}, "free_energy_above_it_with_no_outer_waters_kJ_per_mol": {"ωB97M-V": 1.0, "PBE0-D3(BJ)": -3.0, "r²SCAN-D4": 3.3, "LC-ωPBE-D3(BJ)": -0.4}}, {"form": "[WO₂(OH)₂]", "spin": "singlet", "shape": "tetrahedral", "donors": {"O": 2, "OH": 2}, "free_energy_above_it_with_no_outer_waters_kJ_per_mol": {"ωB97M-V": 2.8, "PBE0-D3(BJ)": -4.5, "r²SCAN-D4": 8.2, "LC-ωPBE-D3(BJ)": -1.0}}], "its_clusters_with_outer_waters": [{"hydrogen_bonds_given_to_the_outer_waters": 6, "hydrogen_bonds_taken_from_them": 5, "ωB97M-V_charge_on_them_e": 0.2, "B3LYP-D4_bonds_to_the_centre_Å": {"O": [1.749, 1.761], "OH": [1.928, 1.93], "H₂O": [2.247, 2.318]}, "ωB97M-V_chemical_potential_less_that_with_no_outer_waters_kJ_per_mol": -12.8}, {"hydrogen_bonds_given_to_the_outer_waters": 4, "hydrogen_bonds_taken_from_them": 5, "ωB97M-V_charge_on_them_e": 0.04, "B3LYP-D4_bonds_to_the_centre_Å": {"O": [1.741, 1.744], "OH": [1.932, 1.949], "H₂O": [2.291, 2.396]}, "ωB97M-V_chemical_potential_less_that_with_no_outer_waters_kJ_per_mol": 10.9}, {"hydrogen_bonds_given_to_the_outer_waters": 6, "hydrogen_bonds_taken_from_them": 6, "ωB97M-V_charge_on_them_e": 0.17, "B3LYP-D4_bonds_to_the_centre_Å": {"O": [1.741, 1.758], "OH": [1.93, 1.941], "H₂O": [2.297, 2.316]}, "ωB97M-V_chemical_potential_less_that_with_no_outer_waters_kJ_per_mol": -12.2}]}, {"species": "C₂H₆O₂", "spin": "singlet", "the_ligands'_movable_protons_are_on": {"alcohol O": 2}, "most_positive_proton": {"on": "O", "ωB97M-V_charge_e": 0.4, "B3LYP-D4_bond_length_Å": 0.97}, "ωB97M-V_most_negative_donor's_charge_e": -0.66, "ωB97M-V_levels_eV": {"highest filled": -10.149, "lowest empty": 1.141}, "ωB97M-V_dipole_D": 3.26, "ωB97M-V_SMD_solvation_energy_kJ_per_mol": -40.4, "CCSD_T1_diagnostic": 0.0103, "B3LYP-D4_zero_point_energy_kJ_per_mol": 222.2, "symmetry_number": 1, "searched": {"relaxations by the learned potential": 132, "constitutions ranked by DFT": 1, "forms that DFT began to relax": 4}, "its_clusters_with_outer_waters": [{"hydrogen_bonds_given_to_the_outer_waters": 2, "hydrogen_bonds_taken_from_them": 3, "ωB97M-V_charge_on_them_e": -0.06, "ωB97M-V_chemical_potential_less_that_with_no_outer_waters_kJ_per_mol": 10.6}, {"hydrogen_bonds_given_to_the_outer_waters": 2, "hydrogen_bonds_taken_from_them": 3, "ωB97M-V_charge_on_them_e": -0.03, "ωB97M-V_chemical_potential_less_that_with_no_outer_waters_kJ_per_mol": 19.2}, {"hydrogen_bonds_given_to_the_outer_waters": 2, "hydrogen_bonds_taken_from_them": 3, "ωB97M-V_charge_on_them_e": -0.04, "ωB97M-V_chemical_potential_less_that_with_no_outer_waters_kJ_per_mol": 11.1}]}, {"species": "[WO₂(C₂H₅O₂)(OH)(H₂O)]", "spin": "singlet", "coordination_number": 6, "shape": "distorted octahedral", "opposite_each_other": ["H₂O and O", "O and alcohol OH of C₂H₅O₂"], "bonds_to_the_centre": [{"donor": "alcohol O of C₂H₅O₂", "B3LYP-D4_lengths_Å": [1.936], "ωB97M-V_bond_orders": [0.76]}, {"donor": "alcohol OH of C₂H₅O₂", "B3LYP-D4_lengths_Å": [2.359], "ωB97M-V_bond_orders": [0.21]}, {"donor": "O", "B3LYP-D4_lengths_Å": [1.738, 1.739], "ωB97M-V_bond_orders": [1.64, 1.64]}, {"donor": "OH", "B3LYP-D4_lengths_Å": [1.935], "ωB97M-V_bond_orders": [0.76]}, {"donor": "H₂O", "B3LYP-D4_lengths_Å": [2.388], "ωB97M-V_bond_orders": [0.19]}], "ωB97M-V_charges_e": {"W": 2.04, "C₂H₅O₂": -0.27, "H₂O": 0.13, "OH": -0.43, "O, on average": -0.73}, "the_ligands'_movable_protons_are_on": {"alcohol O, bound to the centre": 1}, "most_positive_proton": {"on": "O", "ωB97M-V_charge_e": 0.432, "B3LYP-D4_bond_length_Å": 0.971}, "ωB97M-V_levels_eV": {"highest filled": -10.458, "lowest empty": 0.752}, "ωB97M-V_dipole_D": 15.81, "ωB97M-V_SMD_solvation_energy_kJ_per_mol": -170.4, "CCSD_T1_diagnostic": 0.0198, "B3LYP-D4_zero_point_energy_kJ_per_mol": 314.9, "symmetry_number": 0.5, "searched": {"relaxations by the learned potential": 176, "constitutions ranked by DFT": 24, "forms that DFT began to relax": 9}, "other_forms": [{"form": "[WO(C₂H₄O₂)(OH)₂(H₂O)]", "spin": "singlet", "shape": "octahedral", "donors": {"alcohol O of C₂H₄O₂": 2, "OH": 2, "O": 1, "H₂O": 1}, "free_energy_above_it_with_no_outer_waters_kJ_per_mol": {"ωB97M-V": 7.1, "PBE0-D3(BJ)": 2.8, "r²SCAN-D4": -1.8, "LC-ωPBE-D3(BJ)": 5.8}}, {"form": "[WO₂(C₂H₅O₂)(OH)]", "spin": "singlet", "shape": "trigonal bipyramidal", "donors": {"alcohol O of C₂H₅O₂": 1, "alcohol OH of C₂H₅O₂": 1, "O": 2, "OH": 1}, "the_ligands'_movable_protons_are_on": {"alcohol O, bound to the centre": 1}, "free_energy_above_it_with_no_outer_waters_kJ_per_mol": {"ωB97M-V": 9.1, "PBE0-D3(BJ)": 4.6, "r²SCAN-D4": 11.1, "LC-ωPBE-D3(BJ)": 7.1}}], "B3LYP-D4_harmonic_wavenumbers_cm⁻¹": "24 113 133 143 161 186 217 225 232 261 277 296 328 345 366 445 457 535 594 601 605 769 877 888 918 958 1038 1077 1108 1201 1239 1280 1369 1424 1457 1468 1568 3027 3065 3108 3134 3747 3765 3792 3825", "B3LYP-D4_atoms_Å": "W 0.000 0.000 0.000; O -0.444 1.449 1.205; C -1.763 1.947 1.379; C -2.382 2.137 0.008; O -2.053 0.925 -0.704; H -2.350 1.219 1.968; H -1.730 2.901 1.926; H -3.474 2.259 0.065; H -1.935 2.995 -0.518; O 0.719 1.886 -1.276; O -0.044 -0.659 -1.819; O -0.845 -1.291 0.802; O 1.674 -0.228 0.412; H 0.422 2.746 -0.935; H 0.437 1.859 -2.205; H -2.182 1.035 -1.660; H -0.885 -0.978 -2.184", "forms_compared_with_outer_waters": {"about": "Each is from its own search, and as DFT left it. Their free energies are by ωB97M-V and the learned potential's vibrations, and are unsure by about 10 kJ/mol. ", "forms": [{"form": "[WO₂(C₂H₅O₂)(OH)(H₂O)]", "spin": "singlet", "shape": "octahedral", "donors": {"alcohol O of C₂H₅O₂": 1, "alcohol OH of C₂H₅O₂": 1, "H₂O": 1, "OH": 1, "O": 2}, "the_ligands'_movable_protons_are_on": {"alcohol O, bound to the centre": 1}, "free_energy_kJ_per_mol": 0}, {"form": "[WO(C₂H₄O₂)(OH)₂(H₂O)]", "spin": "singlet", "shape": "octahedral", "donors": {"alcohol O of C₂H₄O₂": 2, "OH": 2, "O": 1, "H₂O": 1}, "free_energy_kJ_per_mol": 22}]}, "its_clusters_with_outer_waters": [{"hydrogen_bonds_given_to_the_outer_waters": 4, "hydrogen_bonds_taken_from_them": 4, "ωB97M-V_charge_on_them_e": 0.17, "B3LYP-D4_bonds_to_the_centre_Å": {"alcohol O of C₂H₅O₂": [1.942], "alcohol OH of C₂H₅O₂": [2.294], "O": [1.758, 1.759], "OH": [1.901], "H₂O": [2.27]}, "ωB97M-V_chemical_potential_less_that_with_no_outer_waters_kJ_per_mol": -21.0}], "the_first_cluster's_B3LYP-D4_atoms_Å": "W 0.000 0.000 0.000; O -0.919 1.309 1.101; C -2.316 1.544 1.017; C -2.695 1.570 -0.453; O -1.990 0.466 -1.041; H -2.850 0.727 1.536; H -2.567 2.497 1.506; H -3.780 1.449 -0.594; H -2.365 2.506 -0.931; O 0.468 1.855 -1.223; O 0.347 -0.771 -1.703; O -0.682 -1.447 0.732; O 1.601 0.132 0.713; H 1.023 2.578 -0.821; H 0.726 1.742 -2.171; H -1.935 0.578 -2.047; H -0.216 -1.530 -2.020; O -1.185 -2.804 -2.542; H -1.957 -2.765 -1.929; H -1.446 -2.453 -3.423; O -2.911 -2.653 -0.421; H -3.603 -1.980 -0.505; H -2.185 -2.202 0.068; O 2.722 -2.678 -2.995; H 2.949 -2.316 -2.106; H 2.099 -3.410 -2.791; O -1.840 0.867 -3.615; H -1.786 0.018 -4.110; H -0.944 1.250 -3.740; O 0.812 -4.538 -2.153; H 0.643 -5.447 -2.443; H -0.005 -4.018 -2.367; O 3.212 2.107 1.680; H 2.700 1.326 1.360; H 4.135 1.911 1.458; O 0.877 1.507 -3.867; H 1.177 0.620 -4.191; H 1.301 2.167 -4.436; O -1.256 -1.509 -4.929; H -1.529 -1.783 -5.817; H -0.273 -1.392 -4.962; O 1.169 -3.672 0.479; H 0.994 -4.062 -0.407; H 0.489 -2.976 0.587; O 3.248 -1.981 -0.323; H 2.592 -2.641 0.009; H 2.852 -1.134 -0.037; O 1.906 3.777 -0.040; H 2.472 3.259 0.587; H 2.526 4.224 -0.637; O 1.453 -1.029 -4.723; H 1.975 -1.081 -5.537; H 1.923 -1.615 -4.066"}], "run_times": ["a search by a learned potential (OrbMol-v2, with a cheap continuum), with single points by B3LYP-D4 in C-PCM water in PySCF, 3 runs (3 to 13 atoms): 18 to 95 s each on 8 vCPUs (AMD EPYC, Intel Xeon).", "relaxation of the likeliest forms by B3LYP-D4 in C-PCM water, in PySCF, 2 runs (13 to 20 atoms): 242 to 446 s each on 8 vCPUs (AMD EPYC).", "a search by a learned potential (OrbMol-v2, with a cheap continuum), with single points and forces by B3LYP-D4 in C-PCM water in PySCF, 2 runs (16 to 23 atoms): 152 to 651 s each on 8 vCPUs (AMD EPYC).", "relaxation of the likeliest forms by B3LYP-D4 in C-PCM water, in PySCF, 2 runs (3 to 10 atoms): 17 to 72 s each on 4 vCPUs (AMD EPYC).", "vibrations by B3LYP-D4 in C-PCM water, in PySCF, 4 runs (3 to 10 atoms): 5 to 236 s each on 4 vCPUs (AMD EPYC).", "def2-TZVPD single points in PySCF, in four functionals in SMD water, and in ωB97M-V also in C-PCM and a vacuum, 12 runs (3 to 17 atoms): 11 to 419 s each on 4 vCPUs (AMD EPYC).", "vibrations by B3LYP-D4 in C-PCM water, in PySCF, 4 runs (13 to 17 atoms): 159 to 293 s each on 16 vCPUs (AMD EPYC, Intel Xeon).", "a search for forms with more bound waters by a learned potential (OrbMol-v2, with a cheap continuum), with single points by B3LYP-D4 in C-PCM water in PySCF, 2 runs (16 to 20 atoms): 46 to 50 s each on 8 vCPUs (AMD EPYC).", "a search of outer waters by a learned potential (OrbMol-v2, with a cheap continuum), 8 runs (46 to 53 atoms): 451 to 1,165 s each on 32 vCPUs (AMD EPYC, Intel Xeon).", "relaxation with outer waters by B3LYP-D4 in C-PCM water, in PySCF, 13 runs (46 to 53 atoms): 384 to 1,297 s each on 16 vCPUs (AMD EPYC, Intel Xeon).", "a search of outer waters by a learned potential (OrbMol-v2, with a cheap continuum), with a closed-shell stand-in for the centre, 5 runs (49 to 53 atoms): 1,428 to 1,688 s each on 32 vCPUs (AMD EPYC).", "vibrations with outer waters by B3LYP-D4 in C-PCM water, in PySCF, 11 runs (46 to 53 atoms): 1,143 to 2,836 s each on 32 vCPUs (AMD EPYC).", "def2-TZVPD single points in PySCF, in three functionals in SMD water, 8 runs (46 to 53 atoms): 429 to 2,171 s each on 16 vCPUs (AMD EPYC, Intel Xeon)."]}